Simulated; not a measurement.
{"formula": "YWN3", "space_group": "R3c", "property": "Pockels effect", "method": {"name": "r²SCAN perturbation theory for χ⁽²⁾, the Raman tensors, the Born charges and the vibrations at Γ, in a clamped cell at 0 K and at low optical frequency", "program": "The DFT code, with our own scripts for combining those by Veithen, Gonze and Ghosez's formula", "known_error": "In our tests on ten bulk crystals with gaps over 1.5 eV in r²SCAN, a main entry was typically 16% from the measured one and 0.6 to 1.3 times it, but three or four times off against films of AlN and GaN, and other entries were rougher."}, "notes": ["r is in Voigt's notation, with x along a and z along c. Symmetry gives the entries that aren't listed, and all change sign in the inverted crystal.", "Each largest value is over all polarisations of the light and directions of the field. The field's sense, which isn't given, is the one that makes r positive, and its parts' signs follow that.", "A field E changes the refractive index n by −n³rE/2.", "The values leave out spin–orbit coupling.", "The remaining notes are on the crystal's structure and ground state.", "The gap in r²SCAN is typically 20 to 30% too narrow, by our tests.", "With spin–orbit coupling a gap in r²SCAN is usually too narrow, so it needn't be nearer the real one than the gap without."], "caution": "The crystal's structure or ground state is in some doubt; see the notes after the results.", "values": {"largest_r_pm_per_V": 16.7, "largest_n3r_pm_per_V": 547, "largest_n3r_over_the_permittivity_along_the_field_pm_per_V": 15.2, "of_the_largest_r": {"light_polarised": "at θ = 40° from z and φ = −30° from x", "field": "at θ = 50° from z and φ = −30° from x", "electrons_part_pm_per_V": 2.5, "ions_part_pm_per_V": 14.2, "clamped_permittivity_along_the_field": 59.9, "vibrations_that_give_most": [{"frequency_cm-1": 130, "part_pm_per_V": 4.12, "kinetic_energy": "50% on Y, 37% on N and 12% on W"}, {"frequency_cm-1": 343, "part_pm_per_V": 4.08, "kinetic_energy": "87% on N and 13% on W"}, {"frequency_cm-1": 282, "part_pm_per_V": 3.08, "kinetic_energy": "89% on N"}]}, "of_the_largest_n3r": {"light_polarised": "at θ = 52° from z and φ = −30° from x", "field": "at θ = 57° from z and φ = −30° from x", "refractive_index": 3.242, "r_pm_per_V": 16.0, "electrons_part_pm_per_V": 1.91, "ions_part_pm_per_V": 14.1, "vibrations_that_give_most": [{"frequency_cm-1": 130, "part_pm_per_V": 4.86, "kinetic_energy": "50% on Y, 37% on N and 12% on W"}, {"frequency_cm-1": 282, "part_pm_per_V": 3.56, "kinetic_energy": "89% on N"}]}, "of_the_largest_n3r_over_the_permittivity": {"light_polarised": "along c", "field": "along c", "refractive_index": 2.988, "r_pm_per_V": 14.6, "electrons_part_pm_per_V": 4.14, "ions_part_pm_per_V": 10.5, "clamped_permittivity_along_the_field": 25.8, "vibrations_that_give_most": [{"frequency_cm-1": 343, "part_pm_per_V": 8.45, "kinetic_energy": "87% on N and 13% on W"}, {"frequency_cm-1": 765, "part_pm_per_V": 2.24, "kinetic_energy": "99% on N"}]}, "r_pm_per_V": {"r33": 14.6, "r51": 11.5, "r13": 5.01, "r22": 3.78}, "electrons_parts_pm_per_V": {"r33": 4.14, "r51": 0.96, "r13": 0.73, "r22": 0.07}, "ions_parts_pm_per_V": {"r33": 10.5, "r51": 10.5, "r13": 4.29, "r22": 3.71}, "refractive_indices_for_light_polarised": {"across c": 3.433, "along c": 2.988}}, "structure": {"cell": {"a": 5.544, "c": 13.78}, "sites": [["Y", "6a", 0, 0, 0], ["W", "6a", 0, 0, 0.2412], ["N", "18b", 0.0857, 0.3364, 0.3018]], "relaxed_in": "r²SCAN", "starting_structure": "a calculated one from the Materials Project"}, "ground_state": {"method": "r²SCAN", "program": "dft", "energy_above_hull_meV_per_atom": 46, "magnetic_order": "none"}, "notes_on_the_results": {"notes": ["The electrons' response keeps r²SCAN's own gap, which is about 2.0 eV on its k-mesh, though a mesh can miss the band edges. The cell is clamped, as above its acoustic resonances, so the part that a piezoelectric strain adds is left out.", "The remaining notes are on the crystal's structure and ground state.", "The crystal lies 46 meV per atom above another structure of this formula, one from our own calculations in space group Pnma."]}, "run_times": {"this_property": ["r²SCAN DFPT Raman tensors and χ⁽²⁾ with their ground state (10 atoms, 4×4×4 k-mesh, 7×7×7 k-mesh for the density and further k-points of its own for the field's response): 2.3 min on 16 vCPUs (Intel Xeon).", "r²SCAN DFPT Γ-point phonons, permittivity and Born charges with their ground state (10 atoms, 5×5×5 k-mesh, further k-points of its own for the field's response): 46 s on 16 vCPUs (Intel Xeon).", "Together these used 49 vCPU-minutes."]}}